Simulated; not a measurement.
{"property": "hyperfine couplings of a paramagnetic defect, as ESR and ENDOR would see them", "host": "wurtzite GaN", "formula": "GaN", "defect": "P on a site of N", "symbol": "P_N", "charge": 1, "spin_S": "1/2", "method": "Every coupling is calculated by DFT, and not measured, in the plane-wave PAW program VASP 6.6.1 (a patched build), with the tensors as in Szász, Hornos, Marsman and Gali (Phys. Rev. B 88, 075202). Each is under its method's name: the screened hybrid HSE06; DD-PBE0, an unscreened hybrid with a share of 1/ε∞ = 0.184 of exact exchange (with ε∞ from r²SCAN in our DFT code); the meta-GGA r²SCAN; or the GGA PBEsol. With less exact exchange a trapped carrier tends to spread further. The cell has 156 sites, on r²SCAN's lattice from our DFT code, with the Γ point alone, a cutoff of 405 eV and the PAW files Ga_d_GW, N and P_GW. The starting structure and the spin came from an earlier search over sites, shapes and spins, in r²SCAN and HSE06 in our DFT code. HSE06 relaxed it at that spin, aiming at forces under 0.05 eV/Å. Each method was then made self-consistent at that one structure and spin, from HSE06's orbitals. To show the one k-point's error, which is probably smaller in the hybrids, PBEsol was also run on a 2×2×2 Monkhorst–Pack mesh. The contact term includes VASP's perturbative term for the core's polarisation at N, which VASP finds with a GGA's potential in every method. It leaves out the frozen core's polarisation at Ga and P. The calculation is scalar-relativistic, with no spin–orbit coupling, and so has no g shift and no orbital term. It has no vibrations either. Nuclear spins, moments and abundances are from EasySpin's table, after Stone (IAEA INDC(NDS)-0658 and 0650).", "lab_check": "For nuclei other than transition-metal guests' own, the method passed its check against 73 measured couplings of 45 centres: HSE06's median error in a coupling's size was 7%, with 65 within 30%. DD-PBE0's was 7%, r²SCAN's 10% and PBEsol's 19%. HSE06's median error in 16 measured quadrupole couplings' sizes was 8%, and 58 of 71 centres had the point group of their source's model. Signs weren't checked, and many of the measured values were read from abstracts or from others' tables. Another 8 measured centres have no finished calculation.", "known_error": "In tests in HSE06 on a few centres, the largest coupling of the atom with the most spin changed by up to 7% in a cell twice as large (5 centres, in SiC, AlN, Si₃N₄ and HfO₂), by up to 3% with a higher cutoff and finer grids (9 centres), and by under 1% when relaxed further (10). In the first two of those tests, weaker couplings changed by up to 11% and 6%. All of those were at the Γ point. For five more centres in smaller cells of InGaZnO₄, In₂O₃ and ZnO, three of them at a mean-value point, the higher cutoff and finer grids changed none by over 4%. In narrower gaps the spin reaches further, and the errors are larger: for Se⁺ in Si, in PBEsol, 512 sites on a mesh changed the nearest Si's coupling by about 20%, and a weaker one by over a factor of two. Each PAW file was tested on a few small radicals or free ions, against all-electron X2C in PySCF in the same functional, with the coupling's operator by our own code. Each isotope below has VASP's error in a for the worst test with s-like spin, and for the worst with pure p or d spin, whose a comes from polarisation alone, where there was such a test. Those errors are percentages of the all-electron HSE06 value, and a positive one lies on the side away from zero. With p or d spin, much of r²SCAN's and PBEsol's difference from HSE06 in a is this error in the core's treatment, so b and the atoms' spins compare the functionals more fairly. The field gradients weren't tested in that way. Quadrupole couplings of B, Zn, Ga, Ge and In may be somewhat off. Searching 61 defects again, with three times the random moves, found a lower state at 7 of their 183 stable charges (4%).", "definitions": "Couplings are for H = S·A·I, with the state's whole spin S, and include the sign of the isotope's magnetic moment. The isotropic part a is the contact term. The axial part b is half of the dipolar principal value of largest size, so an axial tensor has a + 2b along its axis and a − b across it. At g = 2, 28.0 MHz splits a line by 1 mT. Vzz is the electric field gradient's principal value of largest size, and η is |Vxx − Vyy|/|Vzz|. In the methods other than HSE06, b and Vzz are from the principal values whose axes lie nearest to HSE06's. An atom's spin is the net spin, in electrons, of all the space that is nearer to it than to any other atom, so a vacancy's is shared among its neighbours. The parts by angular momentum are those within its PAW sphere, which misses much of a diffuse orbital and can take in some of a neighbour's. Places are in Å from the defect's middle. They and the axes are in the Cartesian frame of the primitive cell below. A small v is a vacancy.", "notes": ["In PBEsol on the mesh a level is partly filled, or a filled one lies above an empty one, so there the state isn't a gapped ground state at this spin."], "structure_in_HSE06": {"in_words": "One P lies on a 4-fold site of N, with 4 Ga at 2.23 to 2.29 Å.", "atoms_as_element_x_y_z_spin": ["P 0.00 0.00 0.00 0.35", "Ga 0.03 -2.08 0.78 0.00", "Ga 0.01 0.01 -2.23 0.00", "Ga -1.79 1.11 0.80 0.02", "Ga 1.84 1.10 0.81 0.05"]}, "spin_on_all_atoms_by_element": {"HSE06": {"Ga": 0.06, "N": 0.58, "P": 0.35}, "DD-PBE0": {"Ga": 0.06, "N": 0.62, "P": 0.32}, "r²SCAN": {"Ga": 0.03, "N": 0.73, "P": 0.24}, "PBEsol": {"Ga": 0.07, "N": 0.73, "P": 0.2}, "PBEsol on the mesh": {"Ga": 0.08, "N": 0.69, "P": 0.23}}, "isotopes": {"³¹P": {"I": "1/2", "γ/2π_MHz/T": 17.251, "natural_abundance_percent": 100.0, "tests_on_radicals": {"with s-like spin": {"all_electron_a_in_HSE06_MHz": 1159, "VASP's_error_percent": {"HSE06": 2, "r²SCAN": -4, "PBEsol": 3}}, "with pure p spin": {"all_electron_a_in_HSE06_MHz": 131, "VASP's_error_percent": {"HSE06": 14, "r²SCAN": -21, "PBEsol": 31}}, "VASP's_error_in_b_in_HSE06_percent": -1}}, "⁶⁹Ga": {"I": "3/2", "γ/2π_MHz/T": 10.248, "Q_barn": 0.171, "natural_abundance_percent": 60.108, "tests_on_radicals": {"with s-like spin": {"all_electron_a_in_HSE06_MHz": 1783, "VASP's_error_percent": {"HSE06": -1, "r²SCAN": -3, "PBEsol": 0}}, "with pure p spin": {"all_electron_a_in_HSE06_MHz": -310, "VASP's_error_percent": {"HSE06": 22, "r²SCAN": 31, "PBEsol": 5}}, "VASP's_error_in_b_in_HSE06_percent": -2}}, "¹⁴N": {"I": "1", "γ/2π_MHz/T": 3.078, "Q_barn": 0.02044, "natural_abundance_percent": 99.632, "tests_on_radicals": {"with s-like spin": {"all_electron_a_in_HSE06_MHz": 127, "VASP's_error_percent": {"HSE06": 2, "r²SCAN": 13, "PBEsol": 5}}, "with pure p spin": {"all_electron_a_in_HSE06_MHz": 26.2, "VASP's_error_percent": {"HSE06": 6, "r²SCAN": 67, "PBEsol": 22}}, "VASP's_error_in_b_in_HSE06_percent": 3}}}, "about_the_shells": "No symmetry was imposed on the runs. The approximate point group has those of the crystal's operations that keep the nearby atoms within 0.07 Å (0.2 Å in a flexible network, if its bonds match), and the main spins and their couplings within 15%, in HSE06 or on a mesh if one was run. Spins and tensors are averaged over it, since the supercell and its k-point often have less symmetry than the defect. Where they split like nuclei by more than that, the group found is too low. A shell is the nuclei of one element that lie about as far from the defect's middle and whose principal values match within about 5% of the largest, by symmetry or by chance. Its values are their mean, and its place, neighbours and axis are those of one of them. Only the defect's own atoms, those with the most spin and the most strongly coupled are given, and none that lies nearly as close to the defect's image in the next cell. The values are for one frozen structure, whose spin can be gathered on fewer atoms than ESR finds. A real centre that hops or tunnels between like distortions shows their average, and one on another of the host's sites may differ.", "approximate_point_group": "C1", "shells": [{"nucleus": "³¹P", "count": 1, "role": "the defect's own and the one with the most spin in HSE06", "place_Å": "0.00 0.00 0.00", "neighbours": "4 Ga at 2.23 to 2.29 Å", "spin_on_each_atom": {"HSE06": 0.351, "DD-PBE0": 0.318, "r²SCAN": 0.239, "PBEsol": 0.201, "PBEsol on the mesh": 0.232}, "spin_in_its_sphere_in_HSE06": {"s": 0.005, "p": 0.224, "d": 0.002}, "isotropic_a_MHz": {"r²SCAN": 68.3, "PBEsol": 39.3, "PBEsol on the mesh": 45.1}, "axial_b_MHz": {"HSE06": 149, "DD-PBE0": 135, "r²SCAN": 99.5, "PBEsol": 84.5, "PBEsol on the mesh": 85.3}, "principal_values_in_HSE06_MHz": [327, -122, -119], "axis_of_b_in_HSE06": "0.96 0.28 0.05"}, {"nucleus": "⁶⁹Ga", "count": 1, "place_Å": "1.84 1.10 0.81", "from_the_nearest_atom_with_the_most_spin_Å": 2.29, "neighbours": "3 N at 1.90 to 1.92 Å and 1 P at 2.29 Å", "spin_on_each_atom": {"HSE06": 0.053, "DD-PBE0": 0.048, "r²SCAN": 0.033, "PBEsol": 0.033, "PBEsol on the mesh": 0.035}, "spin_in_its_sphere_in_HSE06": {"s": -0.006, "p": 0.032, "d": 0.019}, "isotropic_a_MHz": {"HSE06": -129, "DD-PBE0": -111, "r²SCAN": -80.7, "PBEsol": -37.8, "PBEsol on the mesh": -44.7}, "axial_b_MHz": {"HSE06": 29.3, "DD-PBE0": 26.3, "r²SCAN": 18.4, "PBEsol": 16.5, "PBEsol on the mesh": 17.5}, "principal_values_in_HSE06_MHz": [-159, -158, -70.2], "axis_of_b_in_HSE06": "0.84 0.45 0.32", "quadrupole_coupling_eQVzz/h_MHz": {"HSE06": 40.5, "DD-PBE0": 37.8, "r²SCAN": 30.4, "PBEsol": 28.7, "PBEsol on the mesh": 29.9}, "η_in_HSE06": 0.15}, {"nucleus": "⁶⁹Ga", "count": 1, "place_Å": "-1.79 1.11 0.80", "from_the_nearest_atom_with_the_most_spin_Å": 2.25, "neighbours": "3 N at 1.91 to 1.93 Å and 1 P at 2.25 Å", "spin_on_each_atom": {"HSE06": 0.022, "DD-PBE0": 0.02, "r²SCAN": 0.013, "PBEsol": 0.015, "PBEsol on the mesh": 0.019}, "spin_in_its_sphere_in_HSE06": {"s": -0.004, "p": 0.012, "d": 0.011}, "isotropic_a_MHz": {"HSE06": -78.4, "DD-PBE0": -69.3, "r²SCAN": -57.8, "PBEsol": -30.1, "PBEsol on the mesh": -35.6}, "axial_b_MHz": {"HSE06": 12.9, "DD-PBE0": 11.5, "r²SCAN": 7.97, "PBEsol": 7.14, "PBEsol on the mesh": 9.37}, "principal_values_in_HSE06_MHz": [-92.2, -90.3, -52.6], "axis_of_b_in_HSE06": "0.86 -0.42 -0.29", "quadrupole_coupling_eQVzz/h_MHz": {"HSE06": 23.2, "DD-PBE0": 21.5, "r²SCAN": 16.9, "PBEsol": 15.9, "PBEsol on the mesh": 17.7}, "η_in_HSE06": 0.44}, {"nucleus": "⁶⁹Ga", "count": 1, "place_Å": "0.03 -2.08 0.78", "from_the_nearest_atom_with_the_most_spin_Å": 2.23, "neighbours": "3 N at 1.92 to 1.93 Å and 1 P at 2.23 Å", "spin_on_each_atom": {"HSE06": 0.002, "DD-PBE0": 0.002, "r²SCAN": 0.001, "PBEsol": 0.004, "PBEsol on the mesh": 0.006}, "spin_in_its_sphere_in_HSE06": {"s": -0.003, "p": -0.003, "d": 0.006}, "isotropic_a_MHz": {"HSE06": -53.5, "DD-PBE0": -49.1, "r²SCAN": -45.3, "PBEsol": -28.6, "PBEsol on the mesh": -31.9}, "axial_b_MHz": {"HSE06": 1.24, "DD-PBE0": 1.32, "r²SCAN": 1.34, "PBEsol": 1.52, "PBEsol on the mesh": 1.92}, "principal_values_in_HSE06_MHz": [-55.7, -53.7, -51.0], "quadrupole_coupling_eQVzz/h_MHz": {"HSE06": 11.6, "DD-PBE0": 10.7, "r²SCAN": 7.89, "PBEsol": 7.63, "PBEsol on the mesh": 8.73}, "η_in_HSE06": 0.41}, {"nucleus": "⁶⁹Ga", "count": 1, "place_Å": "0.01 0.01 -2.23", "from_the_nearest_atom_with_the_most_spin_Å": 2.23, "neighbours": "3 N at 1.93 Å and 1 P at 2.23 Å", "spin_on_each_atom": {"HSE06": -0.002, "DD-PBE0": -0.002, "r²SCAN": -0.002, "PBEsol": 0.001, "PBEsol on the mesh": 0.001}, "spin_in_its_sphere_in_HSE06": {"s": -0.003, "p": -0.005, "d": 0.004}, "isotropic_a_MHz": {"HSE06": -47.4, "DD-PBE0": -43.9, "r²SCAN": -40.2, "PBEsol": -26.9, "PBEsol on the mesh": -28.9}, "axial_b_MHz": {"HSE06": -1.61, "DD-PBE0": -1.59, "r²SCAN": -1.85, "PBEsol": -1.51, "PBEsol on the mesh": -1.25}, "principal_values_in_HSE06_MHz": [-50.6, -46.7, -44.9], "axis_of_b_in_HSE06": "0.07 0.26 0.96", "quadrupole_coupling_eQVzz/h_MHz": {"HSE06": 13.6, "DD-PBE0": 12.7, "r²SCAN": 9.97, "PBEsol": 9.37, "PBEsol on the mesh": 10.3}, "η_in_HSE06": 0.14}, {"nucleus": "⁶⁹Ga", "count": 1, "place_Å": "4.84 0.94 0.69", "from_the_nearest_atom_with_the_most_spin_Å": 4.98, "neighbours": "4 N at 1.92 to 1.97 Å", "spin_on_each_atom": {"HSE06": 0.004, "DD-PBE0": 0.004, "r²SCAN": 0.003, "PBEsol": 0.004, "PBEsol on the mesh": 0.005}, "spin_in_its_sphere_in_HSE06": {"s": -0.001, "p": 0.004, "d": 0.004}, "isotropic_a_MHz": {"HSE06": -26.3, "DD-PBE0": -25.2, "r²SCAN": -25.5, "PBEsol": -11.2, "PBEsol on the mesh": -11.1}, "axial_b_MHz": {"HSE06": 4.52, "DD-PBE0": 4.41, "r²SCAN": 3.65, "PBEsol": 3.51, "PBEsol on the mesh": 4.01}, "principal_values_in_HSE06_MHz": [-31.5, -30.2, -17.3], "axis_of_b_in_HSE06": "0.80 0.50 0.32", "quadrupole_coupling_eQVzz/h_MHz": {"HSE06": 11.5, "DD-PBE0": 11.0, "r²SCAN": 9.42, "PBEsol": 8.92, "PBEsol on the mesh": 9.4}, "η_in_HSE06": 0.65}, {"nucleus": "¹⁴N", "count": 1, "place_Å": "3.22 0.02 0.04", "from_the_nearest_atom_with_the_most_spin_Å": 3.22, "neighbours": "4 Ga at 1.92 to 1.97 Å", "spin_on_each_atom": {"HSE06": 0.101, "DD-PBE0": 0.095, "r²SCAN": 0.08, "PBEsol": 0.069, "PBEsol on the mesh": 0.074}, "spin_in_its_sphere_in_HSE06": {"s": 0.004, "p": 0.074}, "isotropic_a_MHz": {"HSE06": 6.32, "DD-PBE0": 5.31, "r²SCAN": 6.89, "PBEsol": 3.28, "PBEsol on the mesh": 3.52}, "core's_part_of_a_in_HSE06_MHz": -5.55, "axial_b_MHz": {"HSE06": 5.44, "DD-PBE0": 5.14, "r²SCAN": 4.32, "PBEsol": 3.61, "PBEsol on the mesh": 3.7}, "principal_values_in_HSE06_MHz": [17.2, 0.91, 0.86], "axis_of_b_in_HSE06": "1.00 0.05 0.00", "quadrupole_coupling_eQVzz/h_MHz": {"HSE06": -0.5, "DD-PBE0": -0.46, "r²SCAN": -0.34, "PBEsol": -0.28, "PBEsol on the mesh": -0.29}, "η_in_HSE06": 0.64}, {"nucleus": "¹⁴N", "count": 1, "place_Å": "-3.20 0.02 0.04", "from_the_nearest_atom_with_the_most_spin_Å": 3.2, "neighbours": "4 Ga at 1.93 to 1.97 Å", "spin_on_each_atom": {"HSE06": 0.092, "DD-PBE0": 0.087, "r²SCAN": 0.076, "PBEsol": 0.065, "PBEsol on the mesh": 0.071}, "spin_in_its_sphere_in_HSE06": {"s": 0.004, "p": 0.067}, "isotropic_a_MHz": {"HSE06": 6.67, "DD-PBE0": 5.68, "r²SCAN": 6.94, "PBEsol": 3.54, "PBEsol on the mesh": 3.66}, "core's_part_of_a_in_HSE06_MHz": -5.0, "axial_b_MHz": {"HSE06": 4.88, "DD-PBE0": 4.66, "r²SCAN": 4.03, "PBEsol": 3.36, "PBEsol on the mesh": 3.52}, "principal_values_in_HSE06_MHz": [16.4, 1.8, 1.78], "axis_of_b_in_HSE06": "1.00 0.08 0.05", "quadrupole_coupling_eQVzz/h_MHz": {"HSE06": 0.42, "DD-PBE0": 0.39, "r²SCAN": 0.33, "PBEsol": 0.31, "PBEsol on the mesh": 0.27}, "η_in_HSE06": 0.93}], "agreement_between_methods": {"about": "Each is against HSE06. The overlap is 1 − Σ|s − s′|/Σ(|s| + |s′|) over all atoms, and is 1 where their spins are the same. The counts and the mean are over the shells above that have a principal value of 5 MHz or more in HSE06, and the mean is of the changes' sizes, in the principal value whose axis lies nearest to that of HSE06's largest.", "DD-PBE0": {"overlap_of_the_atoms'_spins": 0.95, "shells_with_the_same_sign_of_a": "8 of 8", "same_strongest_shell": true, "mean_change_in_the_largest_principal_value_percent": 9}, "r²SCAN": {"overlap_of_the_atoms'_spins": 0.81, "shells_with_the_same_sign_of_a": "8 of 8", "same_strongest_shell": true, "mean_change_in_the_largest_principal_value_percent": 17}, "PBEsol": {"overlap_of_the_atoms'_spins": 0.75, "shells_with_the_same_sign_of_a": "8 of 8", "same_strongest_shell": true, "mean_change_in_the_largest_principal_value_percent": 46}}, "host_crystal": {"space_group": "P6_3mc", "primitive_cell_Å": ["3.1839 0.0000 0.0000", "-1.5920 2.7574 0.0000", "0.0000 0.0000 5.1846"], "supercell_matrix": [[3, -1, 1], [-2, -3, 2], [1, -2, -2]], "nearest_image_Å": 12.6}, "run_times": ["a rough start in PBEsol or PBEsol+U, an HSE06 relaxation, and the couplings in HSE06 and then in the three other methods, and in PBEsol on a mesh, in VASP (156 atoms): 10,864 s on 32 vCPUs (AMD EPYC)."]}